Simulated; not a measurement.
{"formula": "Cs3B6H12Se4Br", "space_group": "P6_3mc", "property": "spin–orbit splittings at the band edges", "method": {"name": "r²SCAN with spin–orbit coupling", "program": "dft", "known_error": "In our tests on 11 semiconductors with no atom heavier than tellurium, r²SCAN's split-off energies were typically 5% under the measured ones (in Carrier and Wei, arXiv:cond-mat/0403409), while its gaps are usually too narrow, and its spin splittings have had only one test against measurement (Sakano et al., arXiv:1205.3005)."}, "notes": ["The bands, and so the gap, were made self-consistent with spin–orbit coupling, with no atom moved.", "Coordinates of k are in the reciprocal axes of the conventional cell.", "The remaining notes are on the crystal's structure and ground state.", "The gap in r²SCAN is typically 20 to 30% too narrow, by our tests."], "structure": {"cell": {"a": 10.721, "c": 8.887}, "sites": [["Cs", "6c", 0.1558, 0.8442, 0], ["B", "6c", 0.2308, 0.7692, 0.3657], ["B", "6c", 0.4363, 0.5637, 0.6689], ["H", "6c", 0.4338, 0.5662, 0.8046], ["H", "6c", 0.4963, 0.5037, 0.6174], ["H", "12d", 0.1076, 0.4044, 0.3236], ["Se", "2b", "1/3", "2/3", 0.2765], ["Se", "6c", 0.2258, 0.7742, 0.5969], ["Br", "2a", 0, 0, 0.254]], "relaxed_in": "r²SCAN", "starting_structure": "a calculated one from the Materials Project"}, "values": {"r²SCAN_gap_without_the_coupling_eV": 5.02, "r²SCAN_gap_with_the_coupling_eV": 4.92, "valence_top_at": "Γ", "conduction_bottom_at": "near k = (0.17, 0, 0.33)", "valence_spin_splitting_meV": 0, "valence_spin_splitting_coefficient_α_eV_Å": "under 0.05", "conduction_spin_splitting_meV": 4}, "ground_state": {"method": "r²SCAN", "program": "dft", "energy_above_hull_meV_per_atom": 0, "magnetic_order": "none"}, "notes_on_the_results": {"notes": ["Without the coupling, neither edge is a threefold level that lies clear of the other bands, so no split-off energy is given.", "Spins at the valence edge: the band's two branches lie within 1 meV of each other. Near Γ they have no splitting that is linear in k, or one with a coefficient under 0.05 eV Å.", "Spins at the conduction edge: the band's two branches lie 4.1 meV apart. The edge lies 0.163 Å⁻¹ from A, where time reversal makes them meet, and 18 meV lower than the band there. That is more than the splitting, so the edge has been moved by something else, and no linear coefficient describes it."]}, "run_times": {"this_property": ["r²SCAN+SOC single point with band energies (52 atoms, 3×3×3 k-mesh, with a search for the band edges over many further k-points): 2.6 min on 16 vCPUs (AMD EPYC)."]}}